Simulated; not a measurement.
{"formula": "Ag2AsPS4", "space_group": "P1", "property": "lattice thermal conductivity", "of": {"temperature_K": 600}, "method": {"name": "the phonons' Boltzmann equation with three-phonon, four-phonon and isotope scattering, and wave-like tunnelling between branches, on forces from r²SCAN+rVV10", "program": "The DFT code, phono3py 4.13 and FourPhonon 1.3, with our own scripts for the force constants", "known_error": "In our tests near 300 K, some in PBEsol, crystals that were too anharmonic for this method or had imaginary modes came out at 0.3 to 4 times the measured value."}, "notes": ["As and P are ordered here on sites with like surroundings, over which a real sample may mix them at random. The conductivity is the ordered model's. Scattering by disorder is left out, so the disordered alloy's may be several times lower, above all where it mixes unlike masses.", "An element's sites are numbered in the order in which the structure lists them.", "Wavevectors q are in the reciprocal axes of the conventional cell.", "The remaining notes are on the crystal's structure and ground state.", "r²SCAN+rVV10 puts Cu's and Ag's filled d levels too high, so such a compound's gap is typically 0.6 to 1.1 eV too narrow, and can close."], "caution": "Some of these results are doubtful; see the notes after them.", "values": {"conductivity_W_per_m_K": null}, "structure": {"cell": {"a": 5.566, "b": 5.547, "c": 5.979, "alpha": 91.21, "beta": 91.52, "gamma": 98.86}, "sites": [["Ag", "1a", 0, 0, 0], ["Ag", "1a", -0.0193, 1.0063, 0.497], ["As", "1a", 0.3631, 0.6145, 0.8093], ["P", "1a", 0.5843, 0.3532, 0.311], ["S", "1a", 0.2529, 0.4004, 0.1273], ["S", "1a", 0.3931, 0.2526, 0.6141], ["S", "1a", 0.6231, 0.9923, 0.2357], ["S", "1a", 0.975, 0.6401, 0.7444]], "relaxed_in": "r²SCAN+rVV10", "starting_structure": "a calculated one from the Alexandria database"}, "ground_state": {"method": "r²SCAN+rVV10", "program": "dft", "energy_above_hull_meV_per_atom": 108, "magnetic_order": "none"}, "notes_on_the_results": {"notes": ["The conductivity isn't settled, since at 600 K the calculated widths of its phonons are on average 10.6% of their frequencies, and we trust this perturbation theory only up to 8%. The fitted force constants give no imaginary phonon.", "The solution itself came to 0.65 W/(m K), as a mean over directions. That and the figures below may be far off, and count as no values. In our tests, crystals that were too anharmonic mostly came out at 0.4 to 0.9 times their measured conductivities, but CuI at 4 times. The force constants were fitted to the forces in 296 randomly displaced supercells, with Born charges found by perturbation theory with r²SCAN.", "By direction, the solution came to 0.57 W/(m K) along a, 0.56 along b and 0.85 along c, and its principal values are 0.37, 0.70 and 0.88. The lowest lies 41° from the normal to a and c.", "The heat capacity is 1.77 MJ/(m³ K). In displacements as large as classical thermal motion's, the cubic forces are 27% of the harmonic ones. The strongest bonds set that figure, which says little of a loosely held atom. Over all the modes, most of which carry little heat, the phonons' widths are on average 10.6% of their frequencies. Four-phonon collisions make 27% of the scattering of those that carry the heat.", "Half of the heat is carried by phonons below 25 cm⁻¹, and nine tenths below 88, in a spectrum that reaches 497 and whose widest gap runs from 435 to 487. Half is carried by free paths of over 10 nm, in modes that hold 0.52% of the heat capacity. Half is carried by phonons that are faster than 1.7 km/s, and half by those that live longer than 5.6 ps. These medians follow whichever modes still carry the heat, so more scattering can raise them. Those figures are of the mean over directions. In the worst one, half of the heat is carried by modes that hold 0.26% of the heat capacity, and the carriers' velocities have a median component that way of 1.1 km/s, and their lifetimes a median of 7.0 ps. In the best, those are 0.55%, 1.3 km/s and 4.6 ps.", "By frequency, in steps of 20 cm⁻¹ from zero, the shares of the heat are 40, 35, 9, 4, 5 and 2%, with 5% above 120. By branch, counted from the lowest at each wavevector, the first 6 carry 31, 26, 22, 2, 4 and 2%, and the other 18 together 12%.", "These are the 8 modes with the largest shares of the heat on this mesh of 1,331 wavevectors, each with its number of equivalent wavevectors, its frequency, speed and lifetime, and their joint share: branch 3 at q = (0, 1/11, 0), ×2, 17 cm⁻¹, 3.2 km/s, 22 ps, 3.3%; branch 3 at q = (1/11, 0, 0), ×2, 18 cm⁻¹, 3.3 km/s, 21 ps, 3.2%; branch 1 at q = (0, 1/11, 0), ×2, 7 cm⁻¹, 2.0 km/s, 52 ps, 3.2%; branch 1 at q = (0, 0, 1/11), ×2, 7 cm⁻¹, 2.2 km/s, 44 ps, 2.8%; branch 1 at q = (1/11, 0, 0), ×2, 7 cm⁻¹, 1.9 km/s, 48 ps, 2.5%; branch 2 at q = (1/11, 0, 0), ×2, 12 cm⁻¹, 2.5 km/s, 28 ps, 2.5%; branch 2 at q = (0, 1/11, 0), ×2, 11 cm⁻¹, 2.4 km/s, 26 ps, 2.2%; branch 3 at q = (1/11, −1/11, 0), ×2, 24 cm⁻¹, 3.3 km/s, 11 ps, 1.7%. The modes nearest Γ also stand for the longer waves that the mesh misses, so their shares, and those of the lowest frequencies, depend on the mesh. The four-phonon rates are sampled at random, so the lifetime and share of a mode that is scattered mostly that way can be far off.", "It would be 29% higher without four-phonon scattering, the same with one isotope of each element, and the same by relaxation times, which treat every collision as resisting the flow. Tunnelling between modes gives 31% of it, or 0.20 W/(m K), which is left out of the shares of the heat above. Our own correction for the longest sound waves, which phono3py's mesh samples poorly, gives 10% of the conductivity. In grains of 100 nm, whose walls scatter every phonon, it is 0.56 W/(m K), or 86% as much. That includes 0.20 W/(m K) of tunnelling, which was calculated again with the walls' scattering added to the modes' widths. Of the heat in those grains, tunnelling aside, half is carried below 28 cm⁻¹ and nine tenths below 95, and the lowest three branches carry 74%. With tunnelling, the conductivity within such a grain is 0.49 W/(m K) along a, 0.48 along b and 0.76 along c. Tunnelling isn't calculated again for the mean values without four-phonon scattering and with one isotope of each element, but is held at 0.20 W/(m K).", "By the fitted force constants, the lowest optical mode at Γ is 43 cm⁻¹, with 79% of its kinetic energy on Ag (45% on Ag2 and 34% on Ag1) and 19% on S; and the lowest mode of the waves that double the cell, at q = (1/2, 1/2, 0), is 26 cm⁻¹, with 73% of its kinetic energy on Ag (48% on Ag2 and 26% on Ag1) and 20% on S. Under 40 cm⁻¹ the fit can be off by tens of cm⁻¹, and can hide a weak instability. A mode can be low because its atoms are heavy, so these shares needn't show which atom is held most loosely.", "At 600 K its phonons are strongly damped. Heat then also shifts their frequencies, which is left out, and can change the value by a third or more.", "A separate calculation of its harmonic spectrum, by frozen waves, found no imaginary mode at its own wavevectors.", "The remaining notes are on the crystal's structure and ground state.", "The crystal's relaxation moved far from the starting structure."]}, "run_times": {"this_property": ["Drawing of randomly displaced supercells: 2 s on 4 vCPUs (Intel Xeon).", "r²SCAN+rVV10 single point, 204 runs: from 5 s (32 atoms, 2×2×2 k-mesh) to 33 s (40 atoms, 9 k-points) on 16 vCPUs, summing to 41 min.", "r²SCAN+rVV10 single point, 96 runs: from 17 s (24 atoms, 2×2×2 k-mesh) to 51 s (24 atoms, 12 k-points) on 4 vCPUs (Intel Xeon), summing to 46 min.", "r²SCAN DFPT permittivity and Born charges with their ground state (8 atoms, 90 k-points, further k-points of its own for the field's response): 21 s on 16 vCPUs (AMD EPYC).", "phono3py and FourPhonon, phonon Boltzmann transport with three-phonon scattering and randomly sampled four-phonon processes, after a fit of force constants to given forces (8 atoms, 1,331 three-phonon q-points): 10 min on 16 vCPUs (Intel Xeon).", "Together these used 17 vCPU-hours."]}}